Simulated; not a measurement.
{"title": "A matched pair for the selective deposition of HfO₂: Hf(MeCp)₂Me₂, with no inhibitor, on Cu(111) and on AlN", "precursor": "Hf(MeCp)₂Me₂ [dimethylbis(methylcyclopentadienyl)hafnium]", "series": ["Selective deposition: each precursor, with no inhibitor, on two surfaces. The first is bare Cu(111), and the second is AlN(0001), with NH₂ on three in four of the top Al atoms and NH₃ on the rest", "Selective deposition: Hf(MeCp)₂Me₂ [dimethylbis(methylcyclopentadienyl)hafnium], with no inhibitor, on two surfaces. The first is bare Cu(111), and the second is each member in turn"], "method": "Plane-wave PAW DFT, on periodic slabs. Learned potentials quenched any glass and proposed the poses and paths, and r²SCAN+rVV10 refined the lowest, so it gives the structures, bond lengths and charges. The other functionals' energies are single points on those structures, with hybrids only where the slab has a gap. A lower pose or path may exist, and only a few sorts of first reaction were searched.", "known_errors": "Such calculations failed our test of whether they predict a measured selectivity. A kinetic rule, which we fixed beforehand, turned their energies into a call of growth on one surface, on the other, or with no selectivity. It was right for 22 of 50 published cases (44%), where always saying “no selectivity” is right for 25. Of the 25 selective cases it got 6 and had 3 backwards, and it called 9 of the other 25 selective. Where all the functionals agreed it was right for 19 of 38. On 24 further cases it got 11, as does that same guess. This tests the slabs, the energies and that rule together, and says nothing of any one energy's accuracy. The simpler comparisons of rates that are given here weren't tested themselves, and neither they nor the methods' agreement should be read as a forecast of whether or where a film grows. Each surface is one small, ideal patch, which is taken to stay as it is. A rate is that of the most reactive site that was found, however scarce, so a face with few such sites can seem as reactive as one with many. Steps, grain boundaries, dirt, later reactions, the precursor's decomposition in the gas and the growth of nuclei are left out, so a ratio of first steps' rates isn't a film's selectivity. This method's transition states missed our check against measurements: r²SCAN+rVV10 put 18 of 19, mostly of small molecules on silicon and metals, lower against the gas than experiments do, and was off by 0.38 eV on average (76% of their mean size, or 3.7 decades in a rate at 250 °C), and rev-vdW-DF2 by 0.30 eV (59%). A second check judged r²SCAN+rVV10's mean errors by pass marks that we fixed beforehand. Its measurements are mostly of small molecules, and its desorptions mostly of weakly bound ones, near 200 K. The 55 free-energy barriers to desorption from metals were 22% off, mostly too high, which passes, but is no better than guessing one value for all (rev-vdW-DF2 was 30% off, mostly too low, and misses). Without Au and Ag r²SCAN+rVV10's error is 32%, which would miss. The 31 on bare oxides and graphite were 18% off, which passes (rev-vdW-DF2 was 29% off, and misses). The 20 prefactors of desorption were 1.5 decades off, mostly too high, which only just passes, but is no better than guessing one value for all. The 16 free-energy barriers to a first reaction on metals were 26% off, mostly too low, which misses (rev-vdW-DF2 was 26% off, mostly too low, and misses). The 14 free-energy barriers to a layer's decomposition on metals were 51% off, mostly too high, which misses, and is no better than guessing one value for all (rev-vdW-DF2 was 50% off, and misses). The worst was four times too high, in a perfect layer that left its fragments no free site, and 3 more layers gave no value. The 10 chances that a precursor reacts at a collision were 4.2 decades off, too high in 8, which misses, and is no better than guessing one value for all (rev-vdW-DF2 was 4.0 decades off, too high in 8, and misses). About half of those references are our estimates from the dose that saturates a face, whereas the calculation is for its best site. The 12 chances that H₂ or CH₄ reacts at a collision with a metal were 1.6 decades off, too high in 12, which passes (rev-vdW-DF2 was 1.0 decades off, too high in 10, and passes). The 43 full layers' densities were 27% off, which misses. On metals the outcome was right for 42 of 43 molecules that react on heating, and 18 of 27 that leave whole, which misses. Another 5 of its slowest cases hadn't ended. No rate was checked for a precursor of Mo, Ru or Hf, on a native oxide, or for any precursor on a layer.", "definitions": "Energies are electronic ones, in eV, with no zero-point term. A binding energy, a top and a reaction energy count from the surface and the molecule apart, and are negative where they lie lower. A reaction's top is its highest saddle, or what stands in for one, and its products may lie higher still. Its barrier is that top above the whole molecule's bound state, as it's given. No barrier was searched between that state and the gas or a path's start, so the desorption barrier is taken as the binding's size. A reaction's values are those of the site where its path was followed, and its product may lie lower at another. A table of the fastest reaction's rates takes each method's own fastest at each temperature. A star marks what is bound to the surface, and ·H a molecule or ligand that has taken up a hydrogen.", "rates": {"about": "Rates are by transition-state theory, from each named method's energies on r²SCAN+rVV10's structures, with a value for each temperature. The spread is the range of the methods' logarithms. rev-vdW-DF2 and optB88-vdW are close kin, so their agreement shows little. Gases are ideal, with their translation, rigid rotation, symmetry number and spin. Calculated vibrations are r²SCAN+rVV10's harmonic ones, of the whole molecule and of the surface's light atoms that it engages. A small imaginary one counts as real, and any under 50 cm⁻¹ is raised to that. Estimated vibrations come from a rule of ours, which turns a gas's rigid motions into soft vibrations and is fitted to calculated ones, so their prefactors are only typical ones. On 919 calculated states, most of them outside that fit, it misses the free energy's thermal part by 12% on average (about 13-fold in a rate at 280 °C), and by far more with bulky ligands, so it's shifted to match a like calculated state where there is one. Every site is taken to cover 0.2 nm², to match the calculated one, to ignore its neighbours and to trap each molecule that strikes it while it's empty. Desorption follows from that by detailed balance. “At once” marks a constant over kT/h, about 10¹³ s⁻¹, where this theory fails and no spread is given. A reaction's rate is how fast an unreacted site is converted for good, if that were its only reaction. A product can fall back until its by-product leaves, or until a further step uses it up, which is assumed to take a second. Only the time that a site spends unreacted is counted, so a rate can exceed that step's. An H atom that splits off an arriving molecule on a metal is assumed not to return. The rate includes the wait for a molecule, so it can't exceed the collisions, and methods that all reach that limit may still differ on the barrier. Tunnelling, other conformers and a weakly bound molecule's free gliding are left out, so the spread isn't the whole error. These are single steps on an ideal face, and not rates of growth.", "celsius": [150, 250, 350], "pressures_Pa": {"precursor": 10}}, "surfaces": {"Cu(111)": {"is": "bare Cu(111)", "work_function_eV": {"r²SCAN+rVV10": 4.94}}, "AlN": {"is": "AlN(0001), with NH₂ on three in four of the top Al atoms and NH₃ on the rest", "note": "The slab is undoped, so the field of the crystal's spontaneous polarisation isn't screened by carriers. Its lowest empty level lies at its back, which narrows its gap and can take an adsorbate's electron.", "slab's_band_edges_from_the_vacuum_eV": {"r²SCAN+rVV10": {"highest_filled": -5.23, "lowest_empty": -2.34}, "HSE06-D3(BJ)": {"highest_filled": -5.87, "lowest_empty": -2.4}}}}, "precursor_on_the_clean_surfaces": {"Cu(111)": {"cell": "1.48 nm², 108 atoms before the gas, 3×3 k-points and 510 eV", "whole_molecule": {"held_by": "no bond or hydrogen bond, going by distances", "shortest_distances_Å": {"its H to the face's Cu": 2.05}, "bader_charge_of_the_bound_molecule_e": 0.04, "binding_energy_eV": {"r²SCAN+rVV10": -1.14, "rev-vdW-DF2": -0.84, "optB88-vdW": -1.02, "spread": "0.30 eV (26%)"}, "vibrations": "calculated", "desorption": {"log10_prefactor_per_second_at_250_C": 17.0, "log10_rate_constant_per_second": {"r²SCAN+rVV10": [4.0, 6.5, 8.2], "rev-vdW-DF2": [7.6, 9.4, 10.6], "optB88-vdW": [5.4, 7.7, 9.1], "spread": [3.6, 2.9, 2.4]}}}, "fastest_reaction_by_r²SCAN+rVV10_at_250_C": {"equation": "Hf(MeCp)₂Me₂ → C₁₄H₁₉Hf* + H*, by C–H scission", "doubts": ["Some of these results are doubtful; see the notes after them."], "sort": "scission of one of its C–H bonds", "lengths_at_its_top_Å": {"C–H, parting": 1.65}, "bader_charge_of_the_gas's_atoms_at_its_end_e": -0.73, "barrier_eV": {"r²SCAN+rVV10": 1.26, "rev-vdW-DF2": 1.38, "optB88-vdW": 1.51, "spread": "0.25 eV (20%)"}, "top_eV": {"r²SCAN+rVV10": 0.11, "rev-vdW-DF2": 0.54, "optB88-vdW": 0.49, "spread": "0.43 eV (391%)"}, "reaction_energy_eV": {"r²SCAN+rVV10": -0.95, "rev-vdW-DF2": -0.36, "optB88-vdW": -0.43, "spread": "0.59 eV (62%)"}, "vibrations": "calculated", "log10_prefactor_per_second_at_250_C": 12.7, "notes_on_the_results": {"doubts": ["By r²SCAN+rVV10 at 250 °C its H could return within a second, so its rate holds only if that H is carried off.", "Its reaction energy is that of a lower form of the product, to which no way was calculated."]}}, "log10_rate_of_the_fastest_reaction_per_site_per_second": {"r²SCAN+rVV10": [-0.9, -0.5, -0.5], "rev-vdW-DF2": [-5.5, -4.6, -3.9], "optB88-vdW": [-5.0, -4.1, -3.5], "spread": [4.6, 4.1, 3.4]}, "other_reactions": [{"equation": "Hf(MeCp)₂Me₂ → Hf(MeCp)₂Me* + Me*", "r²SCAN+rVV10": {"top_eV": -0.47, "reaction_energy_eV": -1.13}, "notes_on_the_results": {"doubts": ["At 250 °C its product mostly falls back."]}}, {"equation": "Hf(MeCp)₂Me₂ → Hf(MeCp)Me₂* + MeCp*", "doubts": ["Some of these results are doubtful; see the notes after them."], "r²SCAN+rVV10": {"top_eV": 0.12, "reaction_energy_eV": -1.25}, "notes_on_the_results": {"doubts": ["Its saddle is very loose, or another motion's.", "Its reaction energy is that of a lower form of the product, to which no way was calculated."]}}]}, "AlN": {"cell": "1.00 nm², 144 atoms before the gas, 1×1 k-points and 510 eV", "whole_molecule": {"held_by": "no bond or hydrogen bond, going by distances", "shortest_distances_Å": {"its H to the face's H": 2.07}, "bader_charge_of_the_bound_molecule_e": 0.0, "binding_energy_eV": {"r²SCAN+rVV10": -0.74, "rev-vdW-DF2": -0.65, "optB88-vdW": -0.94, "HSE06-D3(BJ)": -0.8, "ωB97M-V": -0.83, "spread": "0.29 eV (39%)"}, "vibrations": "calculated", "desorption": {"log10_prefactor_per_second_at_250_C": 17.4, "log10_rate_constant_per_second": {"r²SCAN+rVV10": [9.9, 11.3, 12.3], "rev-vdW-DF2": [10.9, 12.2, 13.0], "optB88-vdW": [7.5, 9.4, 10.7], "HSE06-D3(BJ)": [9.1, 10.7, 11.8], "ωB97M-V": [8.8, 10.4, 11.6], "spread": [3.4, 2.8, 2.3]}}}, "fastest_reaction_by_r²SCAN+rVV10_at_250_C": {"equation": "N–H* + Hf(MeCp)₂Me₂ → N–Hf(MeCp)₂Me* + CH₄", "doubts": ["Some of these results are doubtful; see the notes after them."], "sort": "exchange of its Me with the face's N–H", "lengths_at_its_top_Å": {"N–H, parting": 1.66, "Hf–C, parting": 2.42, "H–C, forming": 1.23, "Hf–N, forming": 4.01}, "barrier_eV": {"r²SCAN+rVV10": 2.15, "rev-vdW-DF2": 2.09, "optB88-vdW": 2.14, "HSE06-D3(BJ)": 2.23, "ωB97M-V": 2.32, "spread": "0.23 eV (11%)"}, "top_eV": {"r²SCAN+rVV10": 1.41, "rev-vdW-DF2": 1.44, "optB88-vdW": 1.2, "HSE06-D3(BJ)": 1.43, "ωB97M-V": 1.49, "spread": "0.29 eV (21%)"}, "reaction_energy_with_the_by_product_in_the_gas_eV": {"r²SCAN+rVV10": 0.1, "rev-vdW-DF2": 0.17, "optB88-vdW": -0.12, "HSE06-D3(BJ)": -0.02, "ωB97M-V": -0.08, "spread": "0.29 eV (290%)"}, "the_same_with_the_product_settled_to_a_lower_form_which_the_rates_do_not_use_eV": {"r²SCAN+rVV10": -0.48, "rev-vdW-DF2": -0.26, "optB88-vdW": -0.65, "HSE06-D3(BJ)": -0.64, "ωB97M-V": -0.66, "spread": "0.40 eV (83%)"}, "desorption_barrier_of_the_by_product_eV": {"r²SCAN+rVV10": 0.24, "rev-vdW-DF2": 0.23, "optB88-vdW": 0.32, "HSE06-D3(BJ)": 0.24, "ωB97M-V": 0.27, "spread": "0.09 eV (38%)"}, "vibrations": "calculated", "log10_prefactor_per_second_at_250_C": 11.5, "notes_on_the_results": {"doubts": ["One of its bonds parts where no saddle was located, so its saddle is that of another stage."]}}, "log10_rate_of_the_fastest_reaction_per_site_per_second": {"r²SCAN+rVV10": [-19.0, -15.8, -13.6], "rev-vdW-DF2": [-19.3, -16.0, -13.8], "optB88-vdW": [-16.4, -13.7, -11.8], "HSE06-D3(BJ)": [-19.2, -15.9, -13.7], "ωB97M-V": [-19.9, -16.5, -14.2], "spread": [3.5, 2.8, 2.4]}, "other_reactions": [{"equation": "N–H* + Hf(MeCp)₂Me₂ → N–Hf(MeCp)Me₂* + MeCpH", "doubts": ["Some of these results are doubtful; see the notes after them."], "r²SCAN+rVV10": {"top_eV": 1.88, "reaction_energy_with_the_by_product_in_the_gas_eV": 0.14}, "notes_on_the_results": {"doubts": ["Another proposed path, which might be lower, came to nothing in DFT.", "A stretch of its way has no located saddle, and a higher one may lie there.", "One of its bonds parts where no saddle was located, so its saddle is that of another stage.", "On its path the molecule comes near its periodic image, so the values include that contact.", "A path with a saddle 0.17 eV lower was passed over, for its poorer product or its other stages."]}}]}}, "comparison": {"about": "These are calculated steps on ideal slabs, and no forecast of whether or where a film grows, even where the methods agree. A rule that we built on such steps called 22 of 50 published cases of selective deposition rightly (44%), where always saying “no selectivity” gets 25. What follows comes from the same states as the rates above. The precursor's uptake is how often an empty site gains it for at least a second. Where the bound molecule stays that long, every collision is assumed to count, less any that a calculated saddle before that state turns back. Otherwise it's the collisions times the chance of its likeliest reaction that leaves its central atom there. It has a range where a product can fall back or carry that atom off, or where the whole molecule, if it ignored its neighbours, would fill most sites but leaves within a second, as the further step that uses that state up takes a second or no time. Where r²SCAN+rVV10 has a by-product leave within that second, its calculated exit is the further step, and gives no range.", "log10_of_the_precursor's_uptake_on_Cu(111)_over_that_on_AlN": {"r²SCAN+rVV10": ["18.5 to 23.1", "15.3 to 17.7", "13.1 to 14.9"], "rev-vdW-DF2": ["13.8 to 16.9", "11.4 to 13.6", "9.9 to 11.4"], "optB88-vdW": ["11.5 to 15.0", "9.6 to 12.1", "8.3 to 10.1"], "spread": [8.1, 5.7, 4.8]}, "at_250_C": "By r²SCAN+rVV10, on Cu(111) the precursor is taken up by reacting (Hf(MeCp)₂Me₂ → C₁₄H₁₉Hf* + H*, by C–H scission), at about 10^0 s⁻¹, or at about 10^2 s⁻¹ if the product of another path (Hf(MeCp)₂Me₂ → Hf(MeCp)₂Me* + Me*), which can fall back, is used up at once. On Cu(111) that holds only if the H that it loses doesn't return. On AlN the precursor is taken up by reacting (N–H* + Hf(MeCp)₂Me₂ → N–Hf(MeCp)₂Me* + CH₄), at under 10^-10 s⁻¹. On AlN part of that reaction's way has no calculated top, so the rate may be too high. Its calculated uptake is at least tenfold faster on Cu(111) by all 3 methods."}, "run_times": {"about": "Measured hours of all the calculations that this pair draws on, most of which other records share. A card is a GPU.", "programs": ["dft", "dft", "PET-MAD-S 1.6.0", "simple-dftd3 1.7"], "r²SCAN+rVV10": {"core_hours": 2278.3}, "rev-vdW-DF2": {"core_hours": 123.08}, "optB88-vdW": {"core_hours": 113.07}, "HSE06-D3(BJ)": {"core_hours": 17.58, "card_hours": 0.01}, "ωB97M-V": {"core_hours": 16.86, "card_hours": 0.01}, "searches, and other runs": {"core_hours": 376.84, "card_hours": 0.13}}}